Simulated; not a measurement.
{"formula": "C22H28Ag2N4O10S2", "space_group": "P-1", "property": "spin–orbit splittings at the band edges", "method": {"name": "r²SCAN with spin–orbit coupling", "program": "dft", "known_error": "In our tests on 11 semiconductors with no atom heavier than tellurium, r²SCAN's split-off energies were typically 5% under the measured ones (in Carrier and Wei, arXiv:cond-mat/0403409), while its gaps are usually too narrow, and its spin splittings have had only one test against measurement (Sakano et al., arXiv:1205.3005)."}, "notes": ["The bands, and so the gap, were made self-consistent with spin–orbit coupling, with no atom moved.", "The crystal has an inversion, which with time reversal keeps every level twofold, so no band's spins are split.", "Coordinates of k are in the reciprocal axes of the conventional cell.", "The remaining notes are on the crystal's structure and ground state.", "r²SCAN+rVV10 puts Cu's and Ag's filled d levels too high, so such a compound's gap is typically 0.6 to 1.1 eV too narrow, and can close."], "structure": {"cell": {"a": 7.783, "b": 9.158, "c": 10.263, "alpha": 71.81, "beta": 76.46, "gamma": 72.95}, "sites": [["Ag", "2i", 0.1955, 0.4666, 0.0592], ["C", "2i", 0.0292, 0.3392, 0.3613], ["C", "2i", 0.0908, 0.6642, 0.5154], ["C", "2i", 0.0995, 0.9901, 0.0024], ["C", "2i", 0.1085, 0.4013, 0.7322], ["C", "2i", 0.2261, 0.5285, 0.4997], ["C", "2i", 0.2332, 0.3946, 0.6127], ["C", "2i", 0.3555, 0.5265, 0.3695], ["C", "2i", 0.3678, 0.6663, 0.2661], ["C", "2i", 0.4065, 0.6086, 0.7789], ["C", "2i", 0.4719, 0.3862, 0.3438], ["C", "2i", 0.4922, 0.6621, 0.146], ["O", "2i", 0.0075, 0.2554, 0.0711], ["O", "2i", 0.0571, 0.0099, 0.2563], ["O", "2i", 0.265, 0.9921, 0.5626], ["O", "2i", 0.3153, 0.0922, 0.0937], ["O", "2i", 0.4848, 0.9555, 0.3259], ["N", "2i", 0.0219, 0.4686, 0.2538], ["N", "2i", 0.3949, 0.4731, 0.877], ["H", "2i", 0.0745, 0.7729, 0.4332], ["H", "2i", 0.1353, 0.235, 0.3488], ["H", "2i", 0.1123, 0.3005, 0.8223], ["H", "2i", 0.1736, 0.0359, 0.9], ["H", "2i", 0.1666, 0.8661, 0.0421], ["H", "2i", 0.1523, 0.9781, 0.6249], ["H", "2i", 0.2848, 0.78, 0.2788], ["H", "2i", 0.3444, 1.0052, 0.6176], ["H", "2i", 0.312, 0.7153, 0.7995], ["H", "2i", 0.3352, 0.285, 0.6117], ["H", "2i", 0.3855, -0.0323, 0.4039], ["H", "2i", 0.4298, 0.0061, 0.2417], ["H", "2i", 0.4718, 0.2719, 0.4173], ["H", "2i", 0.4923, 0.2302, 0.9336], ["S", "2i", 0.1215, 0.0956, 0.1152]], "relaxed_in": "r²SCAN+rVV10", "starting_structure": "a measured one from the Crystallography Open Database"}, "values": {"r²SCAN_gap_without_the_coupling_eV": 2.12, "r²SCAN_gap_with_the_coupling_eV": 2.11, "valence_top_at": "zone-boundary point k = (0, 0.5, 0.5)", "conduction_bottom_at": "zone-boundary point k = (0, 0.5, 0)", "valence_spin_splitting_meV": 0, "valence_spin_splitting_coefficient_α_eV_Å": 0, "conduction_spin_splitting_meV": 0, "conduction_spin_splitting_coefficient_α_eV_Å": 0}, "ground_state": {"method": "r²SCAN+rVV10", "program": "dft", "energy_above_hull_meV_per_atom": 196, "magnetic_order": "none"}, "notes_on_the_results": {"notes": ["Without the coupling, neither edge is a threefold level that lies clear of the other bands, so no split-off energy is given."]}, "run_times": {"this_property": ["r²SCAN single point, 2 runs (68 atoms): 11 s (18 k-points) and 21 s (60 k-points) on 16 vCPUs (AMD EPYC).", "r²SCAN single point with band energies, 2 runs (68 atoms, 18 k-points): 13 s (bands at 15 k-points) and 33 s (bands at 77 k-points) on 16 vCPUs (AMD EPYC).", "r²SCAN+SOC single point with band energies (68 atoms, 18 k-points, with a search for the band edges over many further k-points): 39 s on 16 vCPUs (AMD EPYC).", "Together these used 31 vCPU-minutes."]}}